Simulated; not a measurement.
{"formula": "CaSn(CO3)2", "space_group": "R-3", "property": "effective masses", "method": {"name": "r²SCAN without spin–orbit coupling or phonons, as the bare bands' conductivity masses, averaged over each edge's carriers at 300 K", "program": "The DFT code and BoltzTraP2 26.3.1", "known_error": "We have no test on bands as narrow as its holes', whose masses depend strongly on the functional, and whose real carriers often hop as small polarons, while in our tests the electrons' masses of 12 semiconductors were 8% off HSE06's."}, "notes": ["A carrier's mass is the harmonic mean over directions.", "The distance to the next band is the least at one k-point, among the states within 0.1 eV of the edge.", "Spin–orbit coupling on its heavy atoms can change the masses markedly.", "Coordinates of k are in the reciprocal axes of the conventional cell.", "The remaining notes are on the crystal's structure and ground state.", "The gap in r²SCAN is typically 20 to 30% too narrow, by our tests."], "values": {"electron_mass_mₑ": 1.3, "electron_masses_by_direction_mₑ": {"in the ab plane": 0.96, "along c": 6.3}, "electron_density_of_states_mass_mₑ": 3.6, "effective_density_of_conduction_states_at_300_K_per_cm3": 1.7e+20, "conduction_bottom_at": "zone-boundary point k = (0.5, 0, 0.5)", "distance_to_the_next_conduction_band_eV": 0.84, "hole_mass_mₑ": 4.6, "hole_masses_by_direction_mₑ": {"in the ab plane": 4.0, "along c": 6.6}, "hole_density_of_states_mass_mₑ": 12, "effective_density_of_valence_states_at_300_K_per_cm3": 1.1e+21, "valence_top_at": "near k = (0.24, 0.19, 0.69)", "distance_to_the_next_valence_band_eV": 0.98}, "structure": {"cell": {"a": 5.108, "c": 17.47}, "sites": [["Ca", "3a", 0, 0, 0], ["Sn", "3b", 0, 0, 0.5], ["C", "6c", 0, 0, 0.2528], ["O", "18f", 0.0253, 0.2637, 0.7474]], "relaxed_in": "r²SCAN", "starting_structure": "a calculated one from the Alexandria database"}, "ground_state": {"method": "r²SCAN", "program": "dft", "energy_above_hull_meV_per_atom": 112, "magnetic_order": "none"}, "run_times": {"this_property": ["r²SCAN single point with band energies, 2 runs (10 atoms, 81 k-points): 6 s (bands at 1 k-point) and 12 s (bands at 78 k-points) on 4 vCPUs (AMD EPYC).", "r²SCAN single point with band energies, 4 runs (10 atoms, 81 k-points): from 6 s (bands at 284 k-points) to 15 s (bands at 320 k-points) on 16 vCPUs (AMD EPYC), summing to 38 s.", "BoltzTraP2, band interpolation and Boltzmann transport (10 atoms, 2 bands, 559 irreducible k-points): 8 s on 4 vCPUs (Intel Xeon).", "Together these used 12 vCPU-minutes."]}}